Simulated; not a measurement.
{"formula": "Sr2EuOsO6", "space_group": "P2_1/c", "property": "altermagnetism and spin splitting", "method": {"name": "r²SCAN", "program": "dft", "known_error": "Its classing of a given order agreed with a second analysis for all 137 antiferromagnets in our tests, so it is as sure as the calculated order and structure."}, "notes": ["These values belong to the calculated collinear order, which may well not be the real one, and another order would have others.", "The values leave out spin–orbit coupling.", "The remaining notes are on the crystal's structure and ground state.", "r²SCAN puts Eu's filled 4f levels too high, which narrows the gap of a compound of divalent Eu or closes it, and its volume can be 5% too small. It also binds trivalent Eu too weakly, by about 0.6 eV for each Eu atom beyond its usual error, in our test against measurement.", "Beside the open 4f shell of trivalent Ce, Eu or Yb, the gap in r²SCAN usually opens at the 4f levels, and was 4 to 8 times too narrow in our tests on five oxides.", "The magnetic orders were compared without spin–orbit coupling, which is strong on Os, and can change which is lowest.", "r²SCAN can choose the wrong magnetic order, or give one to a crystal that really has none."], "caution": "The crystal's structure or ground state is in some doubt; see the notes after the results.", "structure": {"cell": {"a": 5.816, "b": 5.904, "c": 10.05, "beta": 124.8}, "sites": [["Sr", "4e", 0.2609, 0.0414, 0.7505], ["Eu", "2a", 0, 0, 0], ["Os", "2d", 0.5, 0, 0.5], ["O", "4e", 0.1881, 0.0248, 0.2709], ["O", "4e", 0.2731, 0.6919, 0.0418], ["O", "4e", 0.3591, 0.23, 0.0465]], "relaxed_in": "r²SCAN", "starting_structure": "a guess, made by putting other elements into another crystal's structure, and relaxing or resizing it with learned potentials"}, "values": {"is_altermagnet": false, "largest_spin_moment_within_a_sphere_μB": 6.03, "best_other_order_less_best_altermagnet_meV_per_magnetic_atom": -1.1}, "ground_state": {"method": "r²SCAN", "program": "dft", "energy_above_hull_meV_per_atom": 0, "magnetic_order": "antiferromagnetic"}, "notes_on_the_results": {"notes": ["In the calculated order, Os spins are opposed in 2/3 of the Os–Os pairs at 5.82 Å and in half at 5.87 Å. In the calculated order, Eu spins are opposed in 2/3 of the Eu–Eu pairs at 5.82 Å and in half at 5.87 Å. The real crystal's pattern can be another.", "It isn't an altermagnet, since a translation takes one spin's atoms to the other's, which makes the two spins' bands the same at every k-point. Of the orders that were searched, the best altermagnet lies within 4 meV per Eu or Os atom of it, which is too close to rank. That compares the best order of each sort on the structure and k-points of the search's rougher runs, and so leaves out what each gains by relaxing. The two oppose about the same shares of the near pairs of spins, so a list of orders by those shares may show them as one.", "The remaining notes are on the crystal's structure and ground state.", "Its Eu has a moment of about 6 μB, which marks it as trivalent, or nearly so. The real trivalent ion has no moment in its ground state, since its orbital moment, which is left out here, cancels its spin. r²SCAN also puts its one empty majority-spin 4f level at or just above the Fermi level, which closes any real gap or makes it far too narrow.", "The ground state's band edges weren't searched for again with spin–orbit coupling, so its gap with that may be too wide."]}}